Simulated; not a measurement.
{"formula": "MgAg2Ga3", "space_group": "Cmmm", "property": "relaxed structure and formation energy", "method": {"name": "r²SCAN", "program": "dft", "known_error": "On alloys and other crystals with few anions or none in our tests, it missed measured formation enthalpies by 0.05 eV per atom and volumes by 1.5% on average. Its competing phases and elements may have used any of our builds. Put on one zero, their energies agreed within 0.13 meV per atom in nine of ten, but about one magnetic run in fifty ended in another state."}, "notes": ["A learned potential took the relaxation's first steps, and DFT finished it. No distortion of lower symmetry was looked for, except any that an order of spins or orbitals brings, so the crystal may be unstable against one.", "The hull is built from a list of measured and predicted phases of these elements, in the same method. Most of those were relaxed by a learned potential and then loosely by DFT, which in a few left the potential's cell as it was.", "In our tests the cohesive energies of 22 transition metals missed by 0.4 eV per atom on average, and a compound carries its elements' errors in proportion.", "The states at the Fermi level are averaged over about 0.1 eV.", "A label such as Ga1 counts that element's sites, in the structure's order.", "The formation energy is relative to hcp Mg, fcc Ag and α-Ga.", "Our list of phases has no other structure of this formula, so none was compared."], "caution": "Some of these results are doubtful; see the notes after them.", "structure": {"cell": {"a": 5.104, "b": 8.97, "c": 4.639}, "sites": [["Mg", "2a", 0, 0, 0], ["Ag", "4i", 0, 0.3346, 0], ["Ga", "2c", 0.5, 0, 0.5], ["Ga", "4j", 0, 0.1763, 0.5]], "relaxed_in": "r²SCAN", "before_relaxation": {"source": "a calculated one from the Alexandria database", "space_group": "Cmmm", "cell": {"a": 5.09, "b": 9.026, "c": 4.818}, "sites": [["Mg", "2a", 0, 0, 0], ["Ag", "4i", 0, 0.334, 0], ["Ga", "2c", 0.5, 0, 0.5], ["Ga", "4j", 0, 0.1743, 0.5]]}}, "values": {"formation_energy_eV_per_atom": 0.023, "energy_above_hull_meV_per_atom": 109, "cohesive_energy_eV_per_atom": 2.64, "band_gap_eV": 0.0, "states_at_fermi_level_per_eV_per_atom": 0.34, "unenhanced_sommerfeld_coefficient_mJ_per_K2_per_mol_of_atoms": 0.8, "density_g_per_cm3": 7.02, "volume_Å3_per_atom": 17.7, "magnetic_order": "none", "dimensions_of_bonding": 3, "is_polar": false, "nearest_neighbours_Å": {"Ag–Ga": 2.72, "Mg–Ga": 2.81}, "neighbours": {"Mg": "4 Ga at 2.81 Å and 6 Ag (4 at 2.95 and 2 at 3.00 Å)", "Ag": "4 Ga (2 at 2.72 and 2 at 2.75 Å), 3 Mg (2 at 2.95 and 1 at 3.00 Å) and 3 Ag at 2.97 Å", "Ga1": "4 Ag at 2.75 Å and 6 Ga (2 at 2.90 and 4 at 3.00 Å)", "Ga2": "2 Ag at 2.72 Å, 2 Mg at 2.81 Å and 6 Ga at 2.87 to 3.16 Å"}, "lowest_mixture_of_other_formulas": [{"formula": "Mg2Ga5", "space_group": "I4/mmm", "share_of_atoms": 0.569, "formation_energy_eV_per_atom": -0.137, "structure_is_from": "the Materials Project"}, {"formula": "Ag7Ga2", "space_group": "P-62m", "share_of_atoms": 0.412, "formation_energy_eV_per_atom": -0.014, "structure_is_by_analogy": true}, {"formula": "Mg2Ag6Ga", "space_group": "P4_2/mnm", "share_of_atoms": 0.019, "formation_energy_eV_per_atom": -0.114, "structure_is_from": "Alexandria"}], "energy_above_that_mixture_meV_per_atom": 109}, "notes_on_the_results": {"notes": ["In a separate calculation of its elastic constants at 0 K, a strain lowered the structure's energy, so it came out mechanically unstable. These values are for it undistorted.", "No lower state came from starting with parallel spins."]}, "run_times": {"relaxation_and_ground_state": ["The learned potential PET-MAD, first guess at the structure, which DFT may not use (6 atoms): 11 s on 4 vCPUs (Intel Xeon).", "r²SCAN single point, 5 runs (6 atoms): from 9 s (96 k-points, spin-polarised) to 14 s (900 k-points) on 4 vCPUs (AMD EPYC), summing to 58 s.", "r²SCAN relaxation (6 atoms, 360 k-points, 9 steps): 22 s on 4 vCPUs (AMD EPYC).", "r²SCAN relaxation (6 atoms, 900 k-points, 7 steps): 13 s on 16 vCPUs (AMD EPYC).", "r²SCAN single point with band energies (6 atoms, 448 k-points, bands at 342 k-points): 7 s on 16 vCPUs (AMD EPYC).", "Together these used 11 vCPU-minutes."]}}